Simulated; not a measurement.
{"formula": "Na6WP4", "space_group": "P6_3mc", "property": "dielectric response", "method": {"name": "r²SCAN perturbation theory, at 0 K", "program": "dft", "known_error": "In our tests against measurements, in r²SCAN, electronic permittivities over 5, in transition metals' compounds, were typically 16% too high (12 crystals), and static ones under 20 in those compounds were 13% off (10, mostly measured at room temperature)."}, "notes": ["The indices and the reflectance, at normal incidence, hold well below the gap and above the vibrations, and the polarisability is by Clausius and Mossotti's relation. A single permittivity is a mean over directions, and the single index and the reflectance follow from the mean electronic permittivity. The principal indices are listed lowest first, and the birefringence is their spread.", "Tensors have x along a and y in the plane of a and b, and a Born tensor is that of the atom at its site's listed position, with a row for each direction of the field. An element's sites are numbered in the structure's order.", "The listed frequencies are harmonic, at Γ and transverse, with each degenerate set given once. Stability away from Γ wasn't calculated.", "The static permittivity is for a cell that keeps its shape, so it leaves out any part from a piezoelectric strain.", "The values leave out spin–orbit coupling.", "The remaining notes are on the crystal's structure and ground state.", "The gap in r²SCAN is typically 20 to 30% too narrow, by our tests."], "caution": "Some of these results are doubtful; see the notes after them.", "structure": {"cell": {"a": 9.117, "c": 7.142}, "sites": [["Na", "6c", 0.1477, 0.8523, 0], ["Na", "6c", 0.4676, 0.5324, 0.3228], ["W", "2b", "1/3", "2/3", 0.7107], ["P", "2b", "1/3", "2/3", 0.0329], ["P", "6c", 0.1946, 0.8054, 0.6083]], "relaxed_in": "r²SCAN", "starting_structure": "a calculated one from the Materials Project"}, "values": {"static_permittivity": 9.5, "electronic_permittivity": 5.68, "ionic_permittivity": 3.82, "refractive_index": 2.38, "principal_refractive_indices": [2.341, 2.341, 2.467], "birefringence": 0.127, "reflectance_below_the_gap": 0.167, "electronic_polarisability_Å3_per_formula_unit": 37.4, "static_permittivity_tensor": [[8.93, 0, 0], [0, 8.93, 0], [0, 0, 10.6]], "electronic_permittivity_tensor": [[5.48, 0, 0], [0, 5.48, 0], [0, 0, 6.09]], "born_charges_e": [{"site": "Na1", "mean": 1.1, "tensor": [[1.03, 0.3, -0.17], [0.3, 1.38, 0.1], [-0.45, 0.26, 0.9]]}, {"site": "Na2", "mean": 0.98, "tensor": [[1.11, -0.49, -0.28], [-0.49, 0.54, 0.16], [-0.05, 0.03, 1.3]]}, {"site": "W", "mean": 1.4, "tensor": [[1.19, 0, 0], [0, 1.19, 0], [0, 0, 1.83]]}, {"site": "P1", "mean": -1.96, "tensor": [[-0.87, 0, 0], [0, -0.87, 0], [0, 0, -4.13]]}, {"site": "P2", "mean": -1.9, "tensor": [[-2.63, 0.87, -0.75], [0.87, -1.63, 0.43], [-0.73, 0.42, -1.43]]}], "infrared_active_frequencies_cm-1": [98, 122, 124, 141, 151, 161, 165, 169, 179, 179, 190, 220, 222, 230, 391, 399, 434], "permittivity_that_each_adds": [0.01, 0.42, 0.1, 0.52, 0.41, 0.18, 0.02, 0.32, 0.09, 0.07, 0.16, 0.4, 0.3, 0.17, 0.28, 0.37, 0.0], "other_optical_frequencies_cm-1": [81, 85, 99, 108, 113, 120, 127, 130, 131, 134, 149, 153, 161, 181, 185, 195, 205, 209, 217, 220, 226, 229, 380, 396, 433], "highest_polar_longitudinal_frequency_cm-1": 434}, "ground_state": {"method": "r²SCAN", "program": "dft", "energy_above_hull_meV_per_atom": 0, "magnetic_order": "none"}, "notes_on_the_results": {"notes": ["The k-mesh may be coarse for the vibrations. It wasn't refined further, since a small error in their forces would change the static permittivity by under 4%.", "Of the 3.82 that the ions add to the mean permittivity, 0.52 comes from the vibration at 141 cm⁻¹ (kinetic energy 88% Na), 0.42 from that at 122 cm⁻¹ (73% Na and 24% W) and 0.41 from that at 151 cm⁻¹ (94% Na). The polar vibrations' mean frequency, weighted by what each adds and taken over inverse squares, is 172 cm⁻¹.", "The lowest optical vibration's kinetic energy is 65% W, 25% P and 10% Na, and the highest one's 100% P."]}, "run_times": {"this_property": ["r²SCAN DFPT Γ-point phonons, permittivity and Born charges with their ground state (22 atoms, 36 k-points, further k-points of its own for the field's response): 2.1 min on 16 vCPUs (Intel Xeon)."]}}